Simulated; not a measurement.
{"formula": "CrPd4Pt", "space_group": "Pmmm", "property": "electric field gradients and quadrupole couplings", "method": {"name": "r²SCAN", "program": "dft", "known_error": "In our tests on 74 crystals, none a known magnet or with a U, 83 quadrupole couplings lay typically 10% from the measured ones, but small ones can be far off, and in four salts with nearly degenerate d orbitals Fe's Mössbauer splittings were mostly 1.6 to 3 times too large."}, "notes": ["Spin–orbit coupling is left out, which can move the gradients at and beside Pt. In our tests it moved some heavy elements' by next to nothing, and Bi's in Bi₂Se₃ by over half.", "The gradients are those of the magnetic state, whose order, uneven filling of the orbitals or slight distortion can give a site a gradient or an asymmetry that the structure's symmetry forbids.", "The remaining notes are on the crystal's structure and ground state.", "r²SCAN puts the magnetic metals Cr, Fe and Co too low in energy beside many of their compounds, so one that has been made can seem unstable, most of all where that element is among its competing phases.", "r²SCAN can give a metal moments that are too large, or that the real one lacks, and can choose the wrong order."], "caution": "Some of these results are doubtful; see the notes after them.", "values": {"sites": null}, "structure": {"cell": {"a": 2.768, "b": 3.876, "c": 8.277}, "sites": [["Cr", "1a", 0, 0, 0], ["Pd", "2q", 0, 0, 0.3301], ["Pd", "2t", 0.5, 0.5, 0.1618], ["Pt", "1h", 0.5, 0.5, 0.5]], "relaxed_in": "r²SCAN", "starting_structure": "a calculated one from the Alexandria database"}, "ground_state": {"method": "r²SCAN", "program": "dft", "energy_above_hull_meV_per_atom": 58, "magnetic_order": "antiferromagnetic"}, "notes_on_the_results": {"notes": ["The gradients are for atoms at rest. Vzz is the tensor's principal value of largest size, in 10²¹ V/m², and η its asymmetry. A site's number counts its element's sites in the structure's order. None is given as a value, since a gradient at Pt didn't settle.", "The gradient at Pt didn't settle, since its Vzz of about +0.40 changes by 0.69 on a coarser mesh of k-points.", "Vzz at other sites: Cr +0.72, Pd1 +1.89, Pd2 +1.63.", "At another element's site that isn't called unsure, a coarser mesh of k-points may change the gradient by up to a quarter, or by 0.04 × 10²¹ V/m² where it is small."]}, "run_times": {"this_property": ["r²SCAN single point with electric field gradients, 2 runs (12 atoms, spin-polarised, 800 eV cutoff): 66 s (1,080 k-points) and 1.8 min (486 k-points) on 16 vCPUs."]}}